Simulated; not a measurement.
{"formula": "Sc8RhCu2", "space_group": "C2/m", "property": "magnetic moments under pressure", "method": {"name": "r²SCAN, from cells of slightly less and more volume with the shape and atoms relaxed, at 0 K", "program": "dft", "known_error": "In our tests of r²SCAN on three strongly magnetic metals, the net moment's fall with pressure was within 12% of the measured one in two of them, but three times too small in YFe₂, and in 29 crystals whose d ln m/d ln V was 1 or more, another meta-GGA found no magnetic order in half, and typically differed by a factor of two in the rest."}, "caution": "The crystal's structure or ground state is in some doubt; see the notes after the results.", "structure": {"cell": {"a": 15.849, "b": 4.752, "c": 6.254, "beta": 108.93}, "sites": [["Sc", "4i", 0.094, 0, 0.4477], ["Sc", "4i", 0.1689, 0, 0.9756], ["Sc", "4i", 0.3052, 0, 0.6909], ["Sc", "4i", 0.4696, 0, 0.2122], ["Rh", "2a", 0, 0, 0], ["Cu", "4i", 0.3184, 0, 0.293]], "relaxed_in": "r²SCAN", "starting_structure": "a calculated one from the Alexandria database"}, "values": {"log_moment_slope_with_log_volume": 0.97, "hydrostatic_bulk_modulus_GPa": 78.7}, "ground_state": {"method": "r²SCAN", "program": "dft", "energy_above_hull_meV_per_atom": 0, "magnetic_order": "antiferromagnetic", "kind_of_order_is_decided_in_this_method": false}, "notes_on_the_results": {"notes": ["With 2% less and more volume (steps of 0.02 in ln V), and the shape and atoms relaxed, in the same magnetic order, the pressure changes by +1.64 and −1.51 GPa, which is a bulk modulus of 78.7 GPa. Each 1% of volume changes a by 0.35%, b by 0.34% and c by 0.28%, and the angles too.", "The integral of the spin density's size, which is 0.12 μB per atom, changes by −1.84% when squeezed and by +2.05% when stretched, so d ln m/d ln V is 0.97.", "The remaining notes are on the crystal's structure and ground state.", "The magnetic order is undecided, since the lowest states are too close to rank with confidence. Only some starts reach its moments, and DFT often gives such a metal moments that the real one lacks, so this one's may not be real."]}, "run_times": {"this_property": ["r²SCAN relaxation in a fixed cell, 7 runs (22 atoms, 225 k-points, spin-polarised): from 2.7 min (2 steps) to 5.2 min (4 steps) on 16 vCPUs, summing to 26 min."]}}